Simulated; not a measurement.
{"step": "Ta(NH3)Cl5* → TaCl5* + NH3*", "face": "ε-TaN(10-11)", "about": "Part of a network of reactions for the thermal atomic layer deposition of TaN on itself. The slab was cut from the crystal at rev-vdW-DF2's lattice (a = 5.210, c = 2.913 Å), and is 9.2 Å thick, with its lowest 58% of atoms held and N outermost. In rev-vdW-DF2 it had the lowest surface energy of 12 endings with the film's own formula, of 4 low-index faces that aren't polar, each in its smallest cell. In rev-vdW-DF2's tests of this slab with Cl, CO and an adatom, a finer k-mesh than the energies' moved an energy of adsorption by up to 0.02 eV (0.7%), a wider cell (where the site was the same) by 0.006 eV (0.3%), and more held layers by 0.03 eV (1.1%), where the percentages are of those energies' mean size. Vibrations are taken on a rigid slab, so by the reduced mass the stretch of a bond to one of its N, other than H's, can be a quarter or more too low. The film is taken to be this form of the crystal, though it may grow in another, or be amorphous.", "method": "Plane-wave PAW DFT in our DFT code. rev-vdW-DF2 made the structures and vibrations, from starts that learned potentials proposed, and r²SCAN+rVV10, optB88-vdW and RPBE are single points on those structures. optB88-vdW is close kin to rev-vdW-DF2, so their agreement shows little, and RPBE has no dispersion, so it binds large fragments too weakly. A star marks what is adsorbed. Each fragment is alone in its cell on a clean face, where a film that grows is crowded and rough. Energies are electronic, with no zero-point energy unless they say so. The slab is Ta48N48, with its lowest 56 atoms held, in a cell of 1.12 nm² by 27.5 Å, with a dipole correction. Its k-mesh is 2×2 shifted for structures and 3×3 shifted for energies, which are extrapolated from a Gaussian smearing of 0.2 eV. Each energy had a search for lower electronic states. rev-vdW-DF2's also tested for a magnet, and the other methods have spin only where it found one. Wavenumbers are with the slab held still, so by the reduced mass the stretch of a bond to one of its atoms is too low, by up to about half where that atom is much the lighter. Reactants and products are each at their lowest found, and apart, from runs that aren't among those timed here. For a metal complex that any cycle doses, a whole silane, H2, O2, O3 and N2O, that is only among the forms in which it lands from the gas. Atoms count as bonded within 1.22 times the sum of their covalent radii plus 0.1 Å, and hollows of different stacking aren't told apart.", "search": "The learned potential PET-MAD began 36 scans and 80 guesses with the bonds half made, and refined the lowest. Another learned potential climbed from 32 copies of the lowest tops. A second search began from a low pose of Ta(NH3)Cl5* that DFT had relaxed, and DFT also tried pulling that apart. DFT tried 1 of the lowest paths, and a lower one may exist. Moves between sites and conformers are taken to be faster than the step. One calculator jumped between all these structures, which is the likely cause of any warning on its trajectory's energy.", "known_errors": ["Against 15 barriers of small molecules on Ru, Rh, Ir and NiAl, derived from measurements (three are those of functionals that match molecular beams, one of them RPBE), the mean absolute error was 0.41 eV (46% of the mean size) in rev-vdW-DF2, 0.50 (55%) in r²SCAN+rVV10, 0.35 (39%) in optB88-vdW and 0.16 (18%) in RPBE. On average rev-vdW-DF2 put the 7 from the gas 0.56 eV (77%) too low, the 5 splittings on the surface 0.29 eV (31%) too low and the 3 recombinations 0.28 eV (22%) too high. In rev-vdW-DF2, 29 differences between them of over 0.2 eV (0.87 on average) were 58% off, and 86% had the right sign. So rev-vdW-DF2 missed our pass mark (0.2 eV and 25%, with differences under 50% off and 85% right in sign). RPBE met it. Trends between faces are barely tested. No measured case had a halogen, a precursor or a large ligand, or was on Mo or a silicide.", "In all 26 whole reactions that were checked against tabulated enthalpies (of metal halides, carbonyls and RuO₄), all four methods put the way from the gaseous precursor to the film too far uphill, by a mean 1.6 to 1.9 eV a molecule (47% to 57% of the mean size). Their spread doesn't show this error, and how it's shared among the steps is unknown.", "A random 162 steps were searched again on PET-MAD alone, about three times as hard and from another seed. In rev-vdW-DF2 its top was over 0.1 eV lower (about 14% of a typical barrier) in 24, and that much higher in 11. Only 10 of the lower ones were converged saddles that lead to the products, and those were at most 0.5 eV lower.", "As a test of the program alone, VASP made r²SCAN+rVV10 single points on the same structures for 1099 steps of smaller fragments without spin. Its barriers differed from our DFT code's by a mean 0.004 eV (0.6% of their mean size), and by at most 0.03."], "outcome": "On the lowest proposed path DFT couldn't converge this step's saddle, so the barrier is only an estimate, which may be too high or too low. The top is no stationary point: DFT relaxed it with its reacting coordinates held where PET-MAD's path was highest, and with springs on any other bond within the adsorbate that was about to part. ", "reaction_energy_eV": {"rev-vdW-DF2": -0.92, "r²SCAN+rVV10": -0.96, "optB88-vdW": -0.93, "RPBE": -0.94, "range": "0.04 eV, 4% of their mean size (0.04 eV without RPBE)", "signs": "agree"}, "in_rev-vdW-DF2": {"apart": {"Ta(NH3)Cl5*": "Ta to 1 N and 2 Ta; Cl to 1 Ta; Cl to 2 Ta (×2)", "TaCl5*": "Ta to 1 N and 2 Ta; Cl to 1 Ta; Cl to 2 Ta (×2)", "NH3*": "N to 1 Ta"}, "at_the_top": {"bonds_to_the_slab_Å": {"Ta1–N(s)": [1.92], "Ta1–Ta(s)": [3.08, 3.4, 3.62], "Cl2–Ta(s)": [2.61], "Cl3–Ta(s)": [2.51, 2.7], "Cl4–Ta(s)": [2.63, 2.7], "N7–Ta(s)": [2.38]}, "own_bonds_Å": {"Ta1–Cl2": 2.46, "Ta1–Cl3": 2.96, "Ta1–Cl4": 2.96, "Ta1–Cl5": 2.37, "Ta1–Cl6": 2.35}, "bader_charge_e": -1.0, "bader_charges_e": {"Ta1": 2.04, "Cl2": -0.61, "Cl3": -0.64, "Cl4": -0.67, "Cl5": -0.59, "Cl6": -0.57, "N7": -1.13}, "work_function_eV": {"clean": 4.28, "with_it": 4.5}, "d_band_centre_of_the_bonded_atoms_when_clean_eV": 0.91, "moment_of_the_cell_μB": 0.73, "largest_move_of_a_slab_atom_Å": 0.2, "wavenumbers_cm-1": "83i 32i 31 46 66 92 96 118 144 153 168 179 181 197 217 227 241 255 275 314 329 333 561 652 1293 1555 1603 3228 3292 3345", "structure_Å": "Ta1 0.00 0.00 1.79; Cl2 1.92 1.54 1.92; Cl3 -1.45 -2.51 1.19; Cl4 -1.42 2.54 1.24; Cl5 -0.74 0.51 3.98; Cl6 1.48 -1.75 2.33; N7 -2.83 -0.10 1.76; H8 -3.86 -0.23 1.71; H9 -2.71 0.90 1.97; H10 -2.57 -0.62 2.60; Ta(s) -1.04 1.64 -1.27; Ta(s) 0.99 -1.03 -0.94; Ta(s) -2.40 -0.87 -0.45; N(s) -0.54 0.01 -0.05; Ta(s) 3.02 1.64 -0.44; Ta(s) -1.01 -3.62 -1.23; Ta(s) -2.29 4.29 -0.52"}}, "run_times": ["a search for a fragment's poses with the learned potential PET-MAD (106 atoms): 1,486 s on 16 vCPUs (Intel Xeon).", "a search for a step's saddles with the learned potential PET-MAD, 2 runs (106 atoms): 1,198 to 4,624 s each on 16 vCPUs (AMD EPYC).", "rev-vdW-DF2 search for a saddle and its ends in our DFT code, with the learned potential PET-MAD choosing the steps, 2 runs (106 atoms): 3,980 to 9,831 s each on 16 vCPUs (AMD EPYC).", "rev-vdW-DF2 relaxation of a slab in our DFT code (96 atoms): 72 s on 16 vCPUs (AMD EPYC).", "rev-vdW-DF2 single point on a slab in our DFT code, with a search for lower electronic states, 2 runs (96 atoms): 88 to 674 s each on 16 vCPUs (AMD EPYC, Intel Xeon).", "r²SCAN+rVV10 single point on a slab in our DFT code, with a search for lower electronic states (96 atoms): 280 s on 16 vCPUs (AMD EPYC).", "optB88-vdW single point on a slab in our DFT code, with a search for lower electronic states (96 atoms): 127 s on 16 vCPUs (Intel Xeon).", "RPBE single point on a slab in our DFT code, with a search for lower electronic states (96 atoms): 103 s on 16 vCPUs (Intel Xeon).", "searches for saddles and their ends with a learned potential, and not DFT (106 atoms): 37 s on one shared H100.", "rev-vdW-DF2 single point on a slab in our DFT code, with a search for lower electronic states (106 atoms): 670 s on 32 vCPUs (Intel Xeon).", "r²SCAN+rVV10 single point on a slab in our DFT code, with a search for lower electronic states (106 atoms): 3,041 s on 32 vCPUs (Intel Xeon).", "optB88-vdW single point on a slab in our DFT code, with a search for lower electronic states (106 atoms): 767 s on 32 vCPUs (Intel Xeon).", "RPBE single point on a slab in our DFT code, with a search for lower electronic states (106 atoms): 613 s on 32 vCPUs (Intel Xeon).", "rev-vdW-DF2 force constants of an adsorbate by finite differences in our DFT code, 2 runs (106 atoms): 1,362 to 2,565 s each on 16 vCPUs (AMD EPYC, Intel Xeon)."]}